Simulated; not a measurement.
{"formula": "C12H16O3", "space_group": "P-1", "property": "electric field gradients and quadrupole couplings", "method": {"name": "r²SCAN+rVV10", "program": "dft", "known_error": "In our tests on 74 crystals, 83 quadrupole couplings of various elements lay typically 10% from the measured ones, and within 25% four times in five, though small ones can be far off."}, "notes": ["The gradients are for atoms at rest. Vzz is the tensor's principal value of largest size. A coupling is the size of eQVzz/h, for the isotope's tabulated quadrupole moment Q (Stone, IAEA, INDC(NDS)-0833, 2021). A site's number counts its element's sites in the structure's order.", "Our tests had no ²H. Where water or a CH₃, NH₃ or NH₄ group turns, a measured coupling is an average, and can be far smaller.", "The remaining notes are on the crystal's structure and ground state.", "In a crystal of molecules, the gap in r²SCAN+rVV10 was typically 35 to 45% narrower than by G₀W₀ in our tests."], "values": {"sites": {"C1": {"Vzz_1e21_V_per_m2": 0.55, "asymmetry": 0.12}, "C2": {"Vzz_1e21_V_per_m2": -3.12, "asymmetry": 0.43}, "C3": {"Vzz_1e21_V_per_m2": -0.41, "asymmetry": 0.26}, "C4": {"Vzz_1e21_V_per_m2": -0.34, "asymmetry": 0.75}, "C5": {"Vzz_1e21_V_per_m2": 2.49, "asymmetry": 0.17}, "C6": {"Vzz_1e21_V_per_m2": -3.35, "asymmetry": 0.26}, "C7": {"Vzz_1e21_V_per_m2": 0.54, "asymmetry": 0.39}, "C8": {"Vzz_1e21_V_per_m2": 1.74, "asymmetry": 0.48}, "C9": {"Vzz_1e21_V_per_m2": 0.46, "asymmetry": 0.47}, "C10": {"Vzz_1e21_V_per_m2": 2.2, "asymmetry": 0.37}, "C11": {"Vzz_1e21_V_per_m2": 5.12, "asymmetry": 0.31}, "C12": {"Vzz_1e21_V_per_m2": 2.89, "asymmetry": 0.07}, "H1": {"Vzz_1e21_V_per_m2": 2.81, "asymmetry": 0.03, "isotope": "2H", "quadrupole_coupling_size_MHz": 0.194, "highest_NQR_line_MHz": 0.147}, "H2": {"Vzz_1e21_V_per_m2": 2.84, "asymmetry": 0.03, "isotope": "2H", "quadrupole_coupling_size_MHz": 0.196, "highest_NQR_line_MHz": 0.148}, "H3": {"Vzz_1e21_V_per_m2": 3.79, "asymmetry": 0.14, "isotope": "2H", "quadrupole_coupling_size_MHz": 0.262, "highest_NQR_line_MHz": 0.205}, "H4": {"Vzz_1e21_V_per_m2": 2.69, "asymmetry": 0.02, "isotope": "2H", "quadrupole_coupling_size_MHz": 0.186, "highest_NQR_line_MHz": 0.141}, "H5": {"Vzz_1e21_V_per_m2": 2.75, "asymmetry": 0.02, "isotope": "2H", "quadrupole_coupling_size_MHz": 0.19, "highest_NQR_line_MHz": 0.143}, "H6": {"Vzz_1e21_V_per_m2": 2.78, "asymmetry": 0.03, "isotope": "2H", "quadrupole_coupling_size_MHz": 0.192, "highest_NQR_line_MHz": 0.146}, "H7": {"Vzz_1e21_V_per_m2": 2.82, "asymmetry": 0.05, "isotope": "2H", "quadrupole_coupling_size_MHz": 0.195, "highest_NQR_line_MHz": 0.149}, "H8": {"Vzz_1e21_V_per_m2": 3.09, "asymmetry": 0.16, "isotope": "2H", "quadrupole_coupling_size_MHz": 0.213, "highest_NQR_line_MHz": 0.169}, "H9": {"Vzz_1e21_V_per_m2": 2.7, "asymmetry": 0.03, "isotope": "2H", "quadrupole_coupling_size_MHz": 0.187, "highest_NQR_line_MHz": 0.141}, "H10": {"Vzz_1e21_V_per_m2": 2.73, "asymmetry": 0.02, "isotope": "2H", "quadrupole_coupling_size_MHz": 0.189, "highest_NQR_line_MHz": 0.143}, "H11": {"Vzz_1e21_V_per_m2": 2.67, "asymmetry": 0.04, "isotope": "2H", "quadrupole_coupling_size_MHz": 0.185, "highest_NQR_line_MHz": 0.14}, "H12": {"Vzz_1e21_V_per_m2": 2.75, "asymmetry": 0.01, "isotope": "2H", "quadrupole_coupling_size_MHz": 0.19, "highest_NQR_line_MHz": 0.143}, "H13": {"Vzz_1e21_V_per_m2": 2.89, "asymmetry": 0.08, "isotope": "2H", "quadrupole_coupling_size_MHz": 0.2, "highest_NQR_line_MHz": 0.154}, "H14": {"Vzz_1e21_V_per_m2": 2.71, "asymmetry": 0.05, "isotope": "2H", "quadrupole_coupling_size_MHz": 0.187, "highest_NQR_line_MHz": 0.143}, "H15": {"Vzz_1e21_V_per_m2": 2.84, "asymmetry": 0.07, "isotope": "2H", "quadrupole_coupling_size_MHz": 0.197, "highest_NQR_line_MHz": 0.151}, "H16": {"Vzz_1e21_V_per_m2": 2.71, "asymmetry": 0.02, "isotope": "2H", "quadrupole_coupling_size_MHz": 0.187, "highest_NQR_line_MHz": 0.141}, "O1": {"Vzz_1e21_V_per_m2": 15.1, "asymmetry": 0.79, "Vzz_axis": "at 43° to the line to its nearest atom, an H", "isotope": "17O", "quadrupole_coupling_size_MHz": 9.37, "highest_NQR_line_MHz": 2.56}, "O2": {"Vzz_1e21_V_per_m2": 14.6, "asymmetry": 0.74, "Vzz_axis": "at 46° to the line to its nearest atom, an H", "isotope": "17O", "quadrupole_coupling_size_MHz": 9.02, "highest_NQR_line_MHz": 2.49}, "O3": {"Vzz_1e21_V_per_m2": -17.1, "asymmetry": 0.02, "Vzz_axis": "at 89° to its shortest bond (to C)", "isotope": "17O", "quadrupole_coupling_size_MHz": 10.6, "highest_NQR_line_MHz": 3.18}}}, "structure": {"cell": {"a": 7.087, "b": 7.929, "c": 10.304, "alpha": 74.86, "beta": 69.11, "gamma": 88.66}, "sites": [["C", "2i", -0.0008, 0.27, 0.4914], ["C", "2i", 0.1404, 0.7402, 0.0925], ["C", "2i", 0.1655, 0.6943, 0.5729], ["C", "2i", 0.2007, 0.846, 0.6289], ["C", "2i", 0.2091, 0.885, 0.1184], ["C", "2i", 0.2347, 0.5828, 0.1146], ["C", "2i", 0.3558, 0.8177, 0.7017], ["C", "2i", 0.3702, 0.8762, 0.168], ["C", "2i", 0.3993, 0.9813, 0.7402], ["C", "2i", 0.3952, 0.5736, 0.1632], ["C", "2i", 0.4357, 0.0319, 0.1977], ["C", "2i", 0.4629, 0.7189, 0.1897], ["H", "2i", 0.0338, 0.8581, 0.4297], ["H", "2i", 0.0127, 0.3669, 0.5463], ["H", "2i", 0.0431, 0.3553, 0.9752], ["H", "2i", 0.0561, 0.8721, 0.7043], ["H", "2i", 0.1247, 0.5727, 0.6606], ["H", "2i", 0.1461, 0.2686, 0.4073], ["H", "2i", 0.1373, 1.0064, 0.0992], ["H", "2i", 0.2328, 0.3401, 0.1127], ["H", "2i", 0.2487, 0.965, 0.5384], ["H", "2i", 0.3071, 0.6739, 0.4911], ["H", "2i", 0.2617, 0.0162, 0.8169], ["H", "2i", 0.3004, 0.7079, 0.7993], ["H", "2i", 0.4103, 0.2909, 0.7744], ["H", "2i", 0.4425, 0.0937, 0.6441], ["H", "2i", 0.4647, 0.4509, 0.1795], ["H", "2i", 0.497, 0.7802, 0.6308], ["O", "2i", 0.0177, 0.2477, 0.9536], ["O", "2i", 0.1624, 0.4452, 0.0865], ["O", "2i", 0.3555, 0.171, 0.1762]], "relaxed_in": "r²SCAN+rVV10", "starting_structure": "a measured one from the Crystallography Open Database"}, "ground_state": {"method": "r²SCAN+rVV10", "program": "dft", "energy_above_hull_meV_per_atom": 131, "magnetic_order": "none"}, "notes_on_the_results": {"notes": ["By Löwdin's projections, O1's p orbital along the axis of Vzz holds 1.33 electrons, and the two across it 1.77 each on average; O2's p orbital along the axis of Vzz holds 1.35 electrons, and the two across it 1.76 each on average; O3's p orbital along the axis of Vzz holds 1.86 electrons, and the two across it 1.46 each on average. These counts move charge from anions to cations, so they compare only between sites with like neighbours, and to about 0.03 electron. In our tests such counts followed large changes of a gradient, but not always those of about 10%.", "The remaining notes are on the crystal's structure and ground state.", "Its volume ends 9% smaller than in the measured structure from which it began. The calculation leaves out thermal and zero-point expansion."]}, "run_times": {"this_property": ["r²SCAN+rVV10 single point with electric field gradients (62 atoms, 84 k-points): 19 s on 16 vCPUs (AMD EPYC).", "r²SCAN+rVV10 single point (62 atoms, 84 k-points): 30 s on 16 vCPUs (AMD EPYC).", "Together these used 13 vCPU-minutes."]}}